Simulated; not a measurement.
{"formula": "La4CTe", "space_group": "C2/c", "property": "relaxed structure and formation energy", "method": {"name": "r²SCAN", "program": "dft", "known_error": "On alloys and other crystals with few anions or none in our tests, it missed measured formation enthalpies by 0.05 eV per atom and volumes by 1.5% on average. Its competing phases and elements may have used any of our builds. Put on one zero, their energies agreed within 0.13 meV per atom in nine of ten, but about one magnetic run in fifty ended in another state."}, "notes": ["DFT took every step of the relaxation. No distortion of lower symmetry was looked for, except any that an order of spins or orbitals brings, so the crystal may be unstable against one.", "The values with spin–orbit coupling rest on a further run, with no atom moved and the spins started along c. All the others leave it out.", "The hull is built from a list of measured and predicted phases of these elements, in the same method. Most of those were relaxed by a learned potential and then loosely by DFT, which in a few left the potential's cell as it was.", "The states at the Fermi level are averaged over about 0.1 eV.", "A label such as La1 counts that element's sites, in the structure's order.", "Our list of phases has no other structure of this formula, so none was compared."], "caution": "Some of these results are doubtful; see the notes after them.", "values": {"formation_energy_eV_per_atom": -0.657, "energy_above_hull_meV_per_atom": 66, "cohesive_energy_eV_per_atom": 4.93, "band_gap_eV": 0.0, "states_at_fermi_level_per_eV_per_atom": 0.71, "unenhanced_sommerfeld_coefficient_mJ_per_K2_per_mol_of_atoms": 1.66, "density_g_per_cm3": 6.17, "volume_Å3_per_atom": 31.18, "magnetic_order": "ferromagnetic", "kind_of_order_is_decided_in_this_method": false, "net_moment_μB_per_formula_unit": 0.95, "formation_energy_with_spin_orbit_eV_per_atom": -0.655, "band_gap_with_spin_orbit_eV": 0.0, "states_at_fermi_level_with_spin_orbit_per_eV_per_atom": 0.71, "dimensions_of_bonding": 3, "is_polar": false, "nearest_neighbours_Å": {"La–C": 2.57, "La–Te": 3.26}, "neighbours": {"La1": "1 C at 2.57 Å, 10 La (1 at 3.07 and 9 at 3.50 to 4.23 Å) and 2 Te at 3.26 and 3.57 Å", "La2": "2 C at 2.60 and 2.66 Å (95° apart), 2 Te at 3.35 and 3.42 Å and 6 La at 3.50 to 3.93 Å", "C": "6 La (2 at 2.57, 2 at 2.60 and 2 at 2.66 Å) [CLa₆ octahedron, angles 74 to 103°]", "Te": "8 La at 3.26 to 3.57 Å"}, "lowest_mixture_of_other_formulas": [{"formula": "La2C2Te", "space_group": "C2/m", "share_of_atoms": 0.417, "formation_energy_eV_per_atom": -1.002, "structure_is_from": "our own calculations"}, {"formula": "La", "share_of_atoms": 0.417}, {"formula": "LaTe", "space_group": "Fm-3m", "share_of_atoms": 0.167, "formation_energy_eV_per_atom": -1.836, "structure_is_from": "the Materials Project"}], "energy_above_that_mixture_meV_per_atom": 66}, "structure": {"cell": {"a": 8.762, "b": 14.943, "c": 6.714, "beta": 121.65}, "sites": [["La", "8f", 0.1243, 0.2022, 0.1528], ["La", "8f", 0.2119, 0.0486, 0.7004], ["C", "4e", 0, 0.0646, 0.25], ["Te", "4e", 0, 0.6165, 0.25]], "relaxed_in": "r²SCAN", "before_relaxation": {"source": "a calculated one from the Alexandria database", "space_group": "C2/c", "cell": {"a": 8.771, "b": 14.853, "c": 6.66, "beta": 121.47}, "sites": [["La", "8f", 0.1259, 0.2033, 0.1514], ["La", "8f", 0.2122, 0.0487, 0.7011], ["C", "4e", 0, 0.0656, 0.25], ["Te", "4e", 0, 0.6167, 0.25]]}}, "notes_on_the_results": {"notes": ["Through its 1 C and 2 Te, La1 shares edges with 2 La, and corners with 15 La (La–C/Te–La 69 to 164°). Through its 2 C and 2 Te, La2 shares edges with 5 La, and corners with 14 La (La–C/Te–La 69 to 169°).", "Started from a learned potential's guess instead, DFT relaxes the crystal into another form, which isn't clearly lower.", "The formation energy is relative to double hcp La, graphite and trigonal Te.", "The magnetic order is undecided, since a rougher run with opposed spins, which are slight within the atomic spheres, ended near or below parallel spins and wasn't followed up. DFT often gives a metal weak moments that the real one lacks, so this one's may not be real."]}, "run_times": {"relaxation_and_ground_state": ["The learned potential PET-MAD, first guess at the structure, which DFT may not use (12 atoms): 12 s on 4 vCPUs (AMD EPYC).", "r²SCAN single point, 5 runs (12 atoms): from 24 s (96 k-points, light settings) to 1.9 min (36 k-points, spin-polarised) on 4 vCPUs (Intel Xeon), summing to 4.5 min.", "r²SCAN single point, 24 runs: from 12 s to 1.8 min (both of those: 12 atoms, 90 k-points, spin-polarised, light settings) on 16 vCPUs, summing to 18 min.", "r²SCAN relaxation, 4 runs (12 atoms): from 20 s (105 k-points, 5 steps) to 98 s (105 k-points, spin-polarised, 7 steps) on 16 vCPUs, summing to 3.0 min.", "r²SCAN single point with band energies (12 atoms, 240 k-points, bands at 188 k-points, spin-polarised): 2.0 min on 16 vCPUs (AMD EPYC).", "r²SCAN single point with density of states (12 atoms, 63 k-points, 504-point k-mesh for the density of states, spin-polarised): 41 s on 16 vCPUs (AMD EPYC).", "r²SCAN+SOC single point with density of states (12 atoms, 63 k-points, 504-point k-mesh for the density of states): 3.2 min on 16 vCPUs (AMD EPYC).", "Together these used 7.4 vCPU-hours."]}}